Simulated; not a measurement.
{"formula": "FeAs2O6", "space_group": "C2/m", "property": "relaxed structure and formation energy", "method": {"name": "r²SCAN+U (U = 2.5 eV on Fe)", "program": "dft", "known_error": "On oxides and halides with a U in our tests, it missed measured formation enthalpies by 0.03 eV per atom and volumes by 1% on average. Its competing phases and elements may have used any of our builds. Put on one zero, their energies agreed within 0.13 meV per atom in nine of ten, but about one magnetic run in fifty ended in another state."}, "notes": ["A learned potential took the relaxation's first steps, and DFT finished it. No distortion of lower symmetry was looked for, except any that an order of spins or orbitals brings, so the crystal may be unstable against one.", "The hull is built from a list of measured and predicted phases of these elements, in the same method. Most of those were relaxed by a learned potential and then loosely by DFT, which in a few left the potential's cell as it was.", "The energies of the metals with a U, and of O₂, F₂ and Cl₂, each have a shift that is fitted to measured formation enthalpies.", "A label such as O1 counts that element's sites, in the structure's order.", "The formation energy is relative to Fe's fitted energy, black As (not its usual form) and O₂'s fitted energy.", "Its gap is called direct or indirect in the zone of the magnetic cell, which is twice as large as the crystal's primitive cell and folds its bands.", "In our tests on oxides, the gap in r²SCAN with a U missed measured ones by 0.5 eV on average, and was about as often too wide as too narrow.", "r²SCAN+U can choose the wrong magnetic order, or give one to a crystal that really has none.", "With a U, an order of the d orbitals can distort a crystal far more than it really does."], "caution": "Some of these results are doubtful; see the notes after them.", "structure": {"cell": {"a": 4.809, "b": 8.278, "c": 4.603, "beta": 90.14}, "sites": [["Fe", "2a", 0, 0, 0], ["As", "4h", 0, 0.3331, 0.5], ["O", "4i", 0.3658, 0, 0.2795], ["O", "8j", 0.1831, 0.1822, 0.7195]], "relaxed_in": "r²SCAN+U (U = 2.5 eV on Fe)", "before_relaxation": {"source": "a calculated one, made by putting other elements into a structure from the Materials Project or the Crystallography Open Database and relaxing it with the learned potential PET-OMat", "space_group": "P-31m", "cell": {"a": 4.875, "c": 4.684}, "sites": [["Fe", "1a", 0, 0, 0], ["As", "2d", "1/3", "2/3", 0.5], ["O", "6k", 0.3665, 0, 0.2793]]}}, "values": {"formation_energy_eV_per_atom": -1.496, "energy_above_hull_meV_per_atom": 0, "band_gap_eV": 1.87, "gap_is_direct": true, "least_direct_gap_eV": 1.87, "density_g_per_cm3": 5.47, "volume_Å3_per_atom": 10.18, "magnetic_order": "antiferromagnetic", "kind_of_order_is_decided_in_this_method": true, "net_moment_μB_per_formula_unit": 0.0, "dimensions_of_bonding": 3, "is_polar": false, "nearest_neighbours_Å": {"As–O": 1.83, "Fe–O": 2.17}, "neighbours": {"Fe": "6 O (4 at 2.17 and 2 at 2.18 Å) [FeO₆ octahedron]", "As": "6 O (4 at 1.83 and 2 at 1.84 Å) [AsO₆ octahedron, angles 82 to 94°]", "O1": "2 As at 1.83 Å (98° apart) and 1 Fe at 2.18 Å", "O2": "2 As at 1.83 and 1.84 Å (98° apart) and 1 Fe at 2.17 Å"}, "lowest_mixture_of_other_formulas": [{"formula": "FeAsO4", "space_group": "Pbcn", "share_of_atoms": 0.667, "formation_energy_eV_per_atom": -1.542, "structure_is_from": "our own calculations"}, {"formula": "AsO2", "space_group": "Pnma", "share_of_atoms": 0.333, "formation_energy_eV_per_atom": -1.337, "structure_is_from": "the Materials Project"}], "energy_above_that_mixture_meV_per_atom": -22}, "notes_on_the_results": {"notes": ["The crystal's structure is within 0.1 Å of space group P-31m.", "The crystal's relaxation began in space group P-31m with 9 atoms in the primitive cell, and didn't keep that symmetry.", "Through its 6 O, Fe shares corners with 12 As. Through its 6 O, As shares edges with 3 As, and corners with 6 Fe.", "The FeAsO₄ in the mixture lies 3 meV per atom below a measured form, which is in space group P2_1/c (COD 1544550).", "Learned potentials relaxed some other structures of this formula and put them higher, and DFT didn't calculate them, so one may still be lower.", "Occupations of the d shells' natural orbitals, out of 1 for each spin, with U = 2.5 eV on Fe: Fe, majority 1.00 × 3, 0.99 × 2 and minority 0.98, 0.09, 0.08, 0.03, 0.02.", "The electrons with a U may settle in several states, and this is the lowest that a search found in this cell. The orbitals with a U have less symmetry than the starting structure, and the atoms were free to follow."]}, "run_times": {"relaxation_and_ground_state": ["r²SCAN+U single point, 3 runs (9 atoms, 5×5×5 k-mesh, spin-polarised): 9 to 20 s each on 4 vCPUs (AMD EPYC), summing to 43 s.", "r²SCAN+U search for the lowest filling of the orbitals, 3 runs (spin-polarised, light settings): from 5 s (18 atoms, 18 k-points) to 58 s (9 atoms, 36 k-points) on 4 vCPUs (AMD EPYC), summing to 1.7 min.", "r²SCAN+U single point, 17 runs: from 4 s (9 atoms, 90 k-points, light settings) to 13 s (9 atoms, 90 k-points, spin-polarised) on 4 vCPUs (AMD EPYC), summing to 2.5 min.", "r²SCAN+U single point, 3 runs (spin-polarised, light settings): from 6 s (18 atoms, 64 k-points) to 10 s (36 atoms, 40 k-points) on 16 vCPUs (AMD EPYC), summing to 24 s.", "r²SCAN+U relaxation (9 atoms, 5×5×5 k-mesh, spin-polarised, 7 steps): 20 s on 4 vCPUs (AMD EPYC).", "r²SCAN+U relaxation, 4 runs (spin-polarised): from 7 s (9 atoms, 90 k-points, 4 steps) to 15 s (18 atoms, 192 k-points, 4 steps) on 16 vCPUs (AMD EPYC), summing to 47 s.", "r²SCAN+U single point with band energies, 2 runs (18 atoms, 192 k-points, spin-polarised): 10 s (bands at 10 k-points) and 19 s (bands at 120 k-points) on 16 vCPUs (AMD EPYC).", "Together these used 48 vCPU-minutes."]}}